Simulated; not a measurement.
{"formula": "Cu2WO4", "space_group": "P-1", "property": "point defect", "of": {"defect": "interstitial H"}, "method": {"name": "DD-RSH-CAM supercell at one k-point, with the atoms held where r²SCAN left them after a search in PBEsol, and corrected for its size", "program": "VASP 6.6.1, with our DFT code for the band gap and the permittivities, and pydefect 0.10.1 for the correction", "known_error": "This sort of defect wasn't checked systematically, but donors' levels deeper than 0.1 eV were 0.4 eV from measured ones on average, and anion vacancies' 0.2 eV."}, "notes": ["Charges from +1 to −1 were calculated, in a supercell of 84 atoms whose images lie 10.1 Å apart. There, at one mean-value k-point, away from Γ, VASP relaxed twelve defect structures with PBEsol, and then, with r²SCAN, the best at each charge that the defect held. A relaxation stops, often at its first step in the second functional, once it is predicted to gain under 4 meV more in the first or 8 meV in the second, and that gain is counted. One that runs out of steps may have up to 50 meV left. The size correction (after Kumagai and Oba) uses a static permittivity of 10.8 to 12.5 by axis.", "Only its likeliest places were calculated, so a lower one may have been missed. Only the nearest neighbours are listed, so longer bonds may be left out.", "The remaining notes are on the crystal's structure and ground state.", "r²SCAN binds monovalent Cu in oxides too weakly against divalent Cu and the metal, by about 0.1 eV for each Cu atom in our test against measurement. So it makes Cu₂O unstable against CuO and Cu, though the real one is stable.", "r²SCAN puts Cu's and Ag's filled d levels too high, so such a compound's gap is typically 0.8 to 1.5 eV too narrow, and can close."], "caution": "Some of these results are doubtful; see the notes after them.", "structure": {"cell": {"a": 5.861, "b": 7.89, "c": 8.142, "alpha": 110.19, "beta": 95.1, "gamma": 93}, "sites": [["Cu", "1a", 0, 0, 0], ["Cu", "1b", 0, 0, 0.5], ["Cu", "2i", 0.1283, 0.3617, 0.0481], ["Cu", "2i", 0.143, 0.2423, 0.3368], ["Cu", "2i", 0.2193, 0.7041, 0.4013], ["W", "2i", 0.3475, 0.638, 0.7747], ["W", "2i", 0.4913, 0.072, 0.8201], ["O", "2i", 0.1341, 0.6645, 0.6025], ["O", "2i", 0.1389, 0.5415, 0.8754], ["O", "2i", 0.2493, 0.0652, 0.6696], ["O", "2i", 0.2801, 0.8215, 0.2472], ["O", "2i", 0.2921, 0.9226, 0.9488], ["O", "2i", 0.4196, 0.2871, 0.0086], ["O", "2i", 0.4342, 0.1735, 0.2867], ["O", "2i", 0.489, 0.4536, 0.658]], "relaxed_in": "r²SCAN", "starting_structure": "a calculated one from the Materials Project"}, "values": {"host_band_gap_eV": 3.24, "stable_charges": [1, 0, -1], "transition_levels": [{"charges": "+1/0", "above_valence_band_eV": 1.69, "below_conduction_band_eV": 1.54}, {"charges": "0/-1", "above_valence_band_eV": 2.98, "below_conduction_band_eV": 0.26}]}, "ground_state": {"method": "r²SCAN", "program": "our DFT code", "energy_above_hull_meV_per_atom": 54, "magnetic_order": "none"}, "notes_on_the_results": {"notes": ["VASP then ran DD-RSH-CAM on three of the defect's structures and on the perfect cell, with the atoms held. Those are the states that were stable in r²SCAN or might become so, and the hybrid hasn't tested any other charge. The valence-band top is the perfect cell's highest level, moved by r²SCAN's step from its k-point to the true top, and the gap of 3.2 eV is DD-RSH-CAM's by our DFT code. These values leave out spin–orbit coupling, which narrows the ground state's gap by 0.05 eV. DD-RSH-CAM's share of exact exchange falls from 100% at short range to 16% at long range, which is the inverse of the crystal's electronic permittivity, and is half way between at 0.4 Å. Where a band edge is made of d levels whose shell isn't full, DD-RSH-CAM's gap can be far too wide: by 1 to 3 eV in the monoxides from MnO to NiO (Liu et al., 2020, J. Phys.: Condens. Matter 32, 015502). In our tests it is 0.7 eV too wide in TiO₂, whose shell is empty, and in LiCoO₂, whose cobalt has no moment, it is 6.5 eV where HSE06 gives 4.2. In our tests DD-RSH-CAM gives Cu₂O its measured gap, but makes those of CuCl, CuBr and CuI 0.5 to 0.8 eV too wide.", "As the Fermi level rises through the gap, the defect's charge goes from +1 to 0, then −1. (+1/0) lies 1.69 eV above the valence-band top and 1.54 eV below the conduction-band bottom. (0/−1) lies 2.98 eV above the valence-band top and 0.26 eV below the conduction-band bottom.", "Counting from the valence-band top, the study from r²SCAN's energies, in HSE06's gap of 2.3 eV, has (+1/0) at 1.44 eV; (0/−1) at 1.61 eV. That puts (+1/0) 0.90 eV and (0/−1) 0.73 eV below HSE06's conduction-band bottom.", "At a charge of +1, it has 1 O at 1.01 Å. At a charge of 0, with one unpaired electron and 81% of the atoms' spin on one W, it has 1 O at 0.99 Å. At a charge of −1, it has 2 Cu at 1.63 to 1.66 Å.", "At a charge of 0, DD-RSH-CAM leaves a force of 0.8 eV/Å, net of any in the perfect cell, on an atom, so that state might gain up to some tenths of an eV by relaxing.", "The remaining notes are on the crystal's structure and ground state.", "Learned potentials relaxed some other structures of this formula and put them higher, and DFT didn't calculate them, so one may still be lower."]}, "run_times": {"this_property": ["Our DFT code, r²SCAN DFPT permittivity and Born charges with their ground state (28 atoms, 72 k-points, further k-points of its own for the field's response): 86 s on 16 vCPUs (AMD EPYC).", "Our DFT code, RPA@r²SCAN dielectric matrix at one q-point with its ground state (28 atoms, 2 k-points, 1,463 empty bands, 150 eV screening cutoff): 52 s on 16 vCPUs (AMD EPYC).", "Our DFT code, DD-RSH-CAM single point (28 atoms, 48 k-points): 5.3 min on 32 vCPUs (AMD EPYC).", "Our DFT code, DD-RSH-CAM's screened stand-in single point with band energies (28 atoms, 48 k-points, bands at 4 k-points): 6.0 min on 32 vCPUs (AMD EPYC).", "Our DFT code, r²SCAN single point (28 atoms, 36 k-points): 11 s on 16 vCPUs (AMD EPYC).", "Our DFT code, HSE06 single point with band energies (28 atoms, 48 k-points, bands at 4 k-points): 4.4 min on 32 vCPUs (AMD EPYC).", "Our DFT code, r²SCAN single point with band energies (28 atoms, 60 k-points, bands at 4 k-points): 11 s on 16 vCPUs (AMD EPYC).", "Our DFT code, r²SCAN DFPT Γ-point phonons, permittivity and Born charges with their ground state (28 atoms, 72 k-points, further k-points of its own for the field's response): 3.0 min on 16 vCPUs (AMD EPYC).", "pydefect, finite-size charge corrections, 14 runs: 2 to 3 s each on 4 vCPUs, summing to 32 s.", "Its runs, timed or not, include those on the perfect crystal, and the semilocal search for the defect's structures."]}}